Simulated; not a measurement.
{"fragment": "SiF", "formula": "SiF", "face": "Ir(111)", "about": "Part of a network of reactions for the thermal atomic layer deposition of Ir on itself. The slab was cut from the crystal at rev-vdW-DF2's lattice (a = 3.859 Å), and is 11.1 Å thick, with its lowest 67% of atoms held. In rev-vdW-DF2's tests of this slab with Cl, CO and an adatom, a finer k-mesh than the energies' moved an energy of adsorption by up to 0.02 eV (1.0%), a wider cell (where the site was the same) by 0.05 eV (2.3%), and more held layers by 0.06 eV (2.9%), where the percentages are of those energies' mean size.", "method": "Plane-wave PAW DFT. rev-vdW-DF2 made the structures and vibrations, from starts that learned potentials proposed, and r²SCAN+rVV10, optB88-vdW and RPBE are single points on those structures. optB88-vdW is close kin to rev-vdW-DF2, so their agreement shows little, and RPBE has no dispersion, so it binds large fragments too weakly. A star marks what is adsorbed. Each fragment is alone in its cell on a clean face, where a film that grows is crowded and rough. Energies are electronic, with no zero-point energy unless they say so. The slab is Ir96, with its lowest 64 atoms held, in a cell of 1.03 nm² by 27.5 Å, with a dipole correction. Its k-mesh is 2×2 shifted for structures and 3×3 shifted for energies, which are extrapolated from a Gaussian smearing of 0.2 eV. Each energy had a search for lower electronic states. rev-vdW-DF2's also tested for a magnet, and the other methods have spin only where it found one. Free molecules and solids were relaxed in rev-vdW-DF2 too, in cells and meshes of their own, and each method has one cutoff for them and the slab. Atoms count as bonded within 1.22 times the sum of their covalent radii plus 0.1 Å, and hollows of different stacking aren't told apart. Wavenumbers are with the slab held still, so by the reduced mass the stretch of a bond to one of its atoms is too low, by up to about half where that atom is much the lighter.", "search": "The learned potential PET-MAD relaxed 40 starts, which were made by docking it at random sites. It then tried 16 changes to the lowest. Another learned potential relaxed 48 more starts. DFT relaxed 2 of the proposed structures.", "known_errors": ["Against 9 binding energies of H, O and small molecules on Ru, Rh and Ir, derived from measurements, the mean absolute error was 0.33 eV (29% of the mean size) in rev-vdW-DF2, 0.49 (43%) in r²SCAN+rVV10, 0.33 (29%) in optB88-vdW and 0.29 (25%) in RPBE. In rev-vdW-DF2, all of them were too strong. RPBE's error is mostly that of NH₃ and two alkanes, which it binds too weakly or not at all. In rev-vdW-DF2, 7 differences between them of over 0.2 eV (0.61 on average) were 25% off, and 100% had the right sign. So rev-vdW-DF2 missed our pass mark (0.2 eV and 25%, with differences under 50% off and 85% right in sign). Trends between faces are barely tested. No measured case had a halogen, a precursor or a large ligand, or was on Mo or a compound.", "A random 75 early fragments were searched again, about three times as hard and from another seed. In rev-vdW-DF2 that found a state over 0.1 eV lower (3% of a mean formation energy) in 6 of them, by at most 0.8 eV. The larger ones among them had had about 50 to 65 starts on PET-MAD, where later ones have 112."], "formation_energy_eV": {"reaction": "HF(g) + SiH4(g) → SiF* + 2.5 H2(g)", "rev-vdW-DF2": -3.32, "r²SCAN+rVV10": -3.64, "optB88-vdW": -3.24, "RPBE": -2.77, "range": "0.87 eV, 27% of their mean size (0.40 eV without RPBE)", "signs": "agree"}, "in_rev-vdW-DF2": {"bonded": "Si to 3 Ir", "bonds_to_the_slab_Å": {"Si2–Ir(s)": [2.33, 2.33, 2.33]}, "own_bonds_Å": {"F1–Si2": 1.59}, "bader_charge_e": 1.09, "bader_charges_e": {"F1": -0.85, "Si2": 1.94}, "work_function_eV": {"clean": 5.75, "with_it": 5.81}, "d_band_centre_of_the_bonded_atoms_when_clean_eV": -2.13, "largest_move_of_a_slab_atom_Å": 0.12, "wavenumbers_cm-1": "108 109 250 256 305 906", "poses_and_their_eV_above_it_on_the_structures_mesh": [["Si to 3 Ir", 0.0], ["Si to 3 Ir", 0.13]], "structure_Å": "F1 0.00 0.00 3.29; Si2 0.00 0.00 1.70; Ir(s) 1.44 -0.83 0.07; Ir(s) -0.02 1.67 0.07; Ir(s) -1.45 -0.82 0.07"}, "run_times": ["a search for a fragment's poses with the learned potential PET-MAD (98 atoms): 137 s on 16 vCPUs (AMD EPYC).", "relaxations with a learned potential, and not DFT (98 atoms): 4 s on one shared H100.", "rev-vdW-DF2 relaxation of a slab, 3 runs (96 to 98 atoms): 58 to 163 s each on 16 vCPUs (AMD EPYC, Intel Xeon).", "rev-vdW-DF2 single point on a slab, with a search for lower electronic states, 3 runs (96 to 98 atoms): 30 to 457 s each on 16 vCPUs (AMD EPYC).", "r²SCAN+rVV10 single point on a slab, with a search for lower electronic states, 2 runs (96 to 98 atoms): 206 to 704 s each on 16 vCPUs (AMD EPYC, Intel Xeon).", "optB88-vdW single point on a slab, with a search for lower electronic states, 2 runs (96 to 98 atoms): 52 to 89 s each on 16 vCPUs (AMD EPYC, Intel Xeon).", "RPBE single point on a slab, with a search for lower electronic states, 2 runs (96 to 98 atoms): 39 to 55 s each on 16 vCPUs (AMD EPYC).", "rev-vdW-DF2 force constants of an adsorbate by finite differences in the DFT code (98 atoms): 274 s on 16 vCPUs (AMD EPYC)."]}